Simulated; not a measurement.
{"formula": "ScTaFe4", "space_group": "F-43m", "property": "plasma frequency and Fermi velocity", "method": {"name": "r²SCAN", "program": "The DFT code and BoltzTraP2 26.3.1", "known_error": "In our tests on 28 metals, its plasma frequencies missed the measured ones by 13% in the median and were mostly too high, most of all in the magnets Fe and FeSn, at 1.7 and 2.6 times the measured."}, "notes": ["BoltzTraP2 interpolated the bands from 104 irreducible k-points. The sums over the Fermi surface are at 300 K, without spin–orbit coupling. The plasma frequency is Drude's, unscreened. All electrons are taken to have one mean free path λ, which isn't calculated. Correlations that make electrons heavier are left out.", "These are the figures of the magnetic order that is given, and can change much with that order.", "The remaining notes are on the crystal's structure and ground state.", "r²SCAN puts the magnetic metals Cr, Fe and Co too low in energy beside many of their compounds, so one that has been made can seem unstable, most of all where that element is among its competing phases.", "The magnetic orders were compared without spin–orbit coupling, which is strong on Ta, and can change which is lowest.", "r²SCAN can give a metal moments that are too large, or that the real one lacks, and can choose the wrong order."], "values": {"plasma_frequency_eV": 3.82, "rms_fermi_velocity_1e5_m_per_s": 3.63, "resistivity_times_mean_free_path_1e-16_ohm_m2": 12.8, "spin_polarisation_of_current_percent": 16}, "structure": {"cell": {"a": 6.941}, "sites": [["Sc", "4a", 0, 0, 0], ["Ta", "4c", 0.25, 0.25, 0.25], ["Fe", "16e", 0.625, 0.625, 0.625]], "relaxed_in": "r²SCAN", "starting_structure": "a calculated one from the Alexandria database"}, "ground_state": {"method": "r²SCAN", "program": "dft", "energy_above_hull_meV_per_atom": 10, "magnetic_order": "ferrimagnetic"}, "notes_on_the_results": {"notes": ["The mean plasma frequency is 2.90 eV for the majority spin and 2.48 eV for the minority spin, which add in squares. In these sums the two spins have 0.33 and 0.26 states per eV and atom, with root-mean-square velocities of 3.70 and 3.54 × 10⁵ m/s. With one relaxation time, the current's spin polarisation is 16%, in favour of the majority spin."]}, "run_times": {"this_property": ["r²SCAN single point with band energies, 2 runs (6 atoms, 1,024 k-points, spin-polarised): 14 s (bands at 45 k-points) and 22 s (bands at 104 k-points) on 4 vCPUs (AMD EPYC).", "r²SCAN single point with band energies (6 atoms, 1,024 k-points, bands at 320 k-points, spin-polarised): 15 s on 16 vCPUs (AMD EPYC).", "BoltzTraP2, band interpolation and Boltzmann transport, 2 runs (6 atoms, 8 bands): 4 s (45 irreducible k-points) and 5 s (104 irreducible k-points) on 4 vCPUs (AMD EPYC).", "Together these used 7.0 vCPU-minutes."]}}